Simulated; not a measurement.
{"material": "Fd-3m YPt₂(100) on Fm-3m YSb(100)", "family": "joints between two conductors", "design": {"substrate": "YSb", "film": "YPt2", "fit": 1}, "method": "One abrupt interface between two stoichiometric slabs in vacuum, at 0 K, with the film strained to the substrate. Indices are on the axes of each space group's standard setting. Each crystal was relaxed beforehand in r²SCAN+rVV10 in VASP. The learned potential PET-MAD ranked its faces and endings, and with D3 chose the arrangement, and but for magnetic metals and some other magnets set the film's thinning and inner displacements and each slab's far face, which DFT holds as they are. r²SCAN+rVV10 in our DFT code (PAW, 480 eV, dipole correction) relaxed up to 6 Å on each side of the interface, and the same atoms of each slab alone, for up to three pairs of endings. The values are those of the pair with the highest work of separation less the cost of its two cuts, which is the potential's less what the bare slabs gain in DFT.", "check_against_measurements": {"summary": "The works were compared with published values for 30 pairs. The 6 pairs of solid elements, whose values rest on estimated surface energies, were 0.27 J/m² off (root mean square), but the 24 of a metal on a carbide, nitride or boride, mostly measured as liquid drops and then raised by 28% (the median by which the solid metals' calculated surface energies exceed their liquids' measured surface tensions), were 1.3 J/m² too high on average, and their differences hardly beat predicting none (1.15 against 1.26 J/m²). The work functions of 41 faces, nearly all of elements, were 0.31 eV off, and 0.11 eV too low on average. Works between other compounds, and the distance, are unchecked. About a fifth of the library was added after this comparison: most of its magnets, ordered alloys and semimetals, every crystal of over 24 atoms, and those with Pr, Nd or a noble gas.", "properties": {"work of separation": {"bar": "missed, with an error in a change of 1.18 J/m², against a bar of 0.45 and 1.44 for predicting no change", "least_change_taken_as_resolved": "1.45 J/m²"}, "contact potential": {"bar": "missed, with an error in a change of 0.41 eV, against a bar of 0.30 and 0.82 for predicting no change", "least_change_taken_as_resolved": "0.45 eV"}}}, "warnings": ["Nothing tests how far the two crystals would react in time, or whether this interface could be grown. Other faces, endings or oxygen contents can give very different values."], "caution": "Some of these results are doubtful; see the notes after them.", "substrate": {"formula": "YSb", "space_group": "Fm-3m", "lattice_lengths_A": [6.192, 6.192, 6.192], "face": "(100)", "cells_in_the_ending": 1, "outer_planes_before_relaxing": "YSb, YSb at 3.1 Å", "on_the_relaxed_bare_face": "each element's outermost atom lies at a depth of 0.0 Å for Sb and 0.2 Å for Y", "bare_work_function_eV": 4.08}, "film": {"formula": "YPt2", "space_group": "Fd-3m", "lattice_lengths_A": [7.633, 7.633, 7.633], "face": "(100)", "cells_in_the_ending": 1, "outer_planes_before_relaxing": "Pt₂, Y at 1.0 Å, Pt₂ at 1.9 Å, Y at 2.9 Å", "on_the_relaxed_bare_face": "each element's outermost atom lies at a depth of 0.0 Å for Pt and 0.6 Å for Y", "note": "The lattice lengths are the unstrained crystal's, and the bare levels the strained film's.", "bare_work_function_eV": 4.44}, "fit": "5 cells of YPt₂(100) on 8 of YSb(100), with [031] along [001], in 153.4 Å² and 169 atoms; the film is strained by +2.6% and +2.6% in the plane and −2.6% along its normal", "values": {"work_of_separation_J_per_m2": 1.89, "shortest_distance_across_A": 2.65, "contact_potential_eV": 0.36}, "standard_errors": {}, "definitions": {"work_of_separation_J_per_m2": "The energy to part the interface into two relaxed slabs, with the film still strained.", "shortest_distance_across_A": "The shortest distance between an atom of the substrate and one of the film.", "contact_potential_eV": "The film's work function less the substrate's, on the bare faces that join."}, "search": ["the learned potential PET-MAD, with D3's dispersion, relaxed 30 placings of 3 pairs of endings, and has a work of separation of 1.97 J/m² for this one", "YSb ends, before relaxing and in one cell of its face, in YSb, YSb at 3.1 Å", "YPt₂ ends, before relaxing and in one cell of its face, in Pt₂, Y at 1.0 Å, Pt₂ at 1.9 Å, Y at 2.9 Å"], "other_endings": ["in the same DFT with YPt₂ ending in Pt, Y at 1.0 Å, Pt₂ at 1.9 Å, Y at 2.9 Å (the cut goes through a plane of Pt₂, and leaves it partly filled, with Pt), which ranks 0.23 J/m² behind: contact potential −0.13 eV and work of separation 1.57 J/m², with a bare work function of 3.95 eV for YPt₂ and Pt–Sb nearest across (its joined cell's furthest atom, of Pt, moved 0.76 Å)", "in the same DFT with YPt₂ ending in Y, Pt₂ at 1.0 Å, Y at 1.9 Å, Pt₂ at 2.9 Å, which ranks 0.30 J/m² behind: contact potential −0.69 eV and work of separation 1.53 J/m², with a bare work function of 3.39 eV for YPt₂ and Pt–Y nearest across (its joined cell's furthest atom, of Y, moved 2.94 Å; less sure, for a rearranged joined cell, a rearranged bare slab and the start of a reaction or of mixing)"], "bonding": "shortest distance across 2.65 Å (Pt–Sb, the film's atom first); contacts within 1.17 times their covalent radii and 0.7 Å of both atoms' shortest: Pt–Sb 5.9 per nm² at 2.65–3.18 Å, Pt–Y 8.5 per nm² at 2.70–3.26 Å, Y–Sb 3.9 per nm² at 3.09–3.81 Å, Y–Y 2.6 per nm² at 3.53–3.66 Å", "structure": {"cell_A": [[8.757, 8.757, 0.0], [-8.757, 8.757, 0.0], [0.0, 0.0, 38.4]], "symbols": "Y Sb Y Sb Y Sb Y Sb Y Sb Y Sb Y Sb Y Sb Y Sb Y Sb Y Sb Y Sb Y Sb Y Sb Y Sb Y Sb Y Sb Y Sb Y Sb Y Sb Y Sb Y Sb Y Sb Y Sb Y Sb Y Sb Y Sb Y Sb Y Sb Y Sb Y Sb Y Sb Y Pt Pt Y Pt Pt Y Pt Pt Y Pt Pt Y Pt Pt Y Pt Pt Y Pt Pt Y Pt Pt Y Pt Pt Y Pt Pt Y Pt Pt Y Pt Pt Y Pt Pt Y Pt Pt Y Pt Pt Y Pt Pt Y Pt Pt Y Pt Pt Y Pt Pt Y Pt Pt Y Pt Pt Y Pt Pt Y Pt Pt Y Pt Pt Y Pt Pt Y Pt Pt Y Pt Pt Y Pt Pt Y Pt Pt Y Pt Pt Y Pt Pt Y Pt Pt Y Pt Pt Y Pt Pt Y Pt Pt", "substrate_atoms": 64, "positions_from_the_learned_potential_A": [[-2.19, 6.58, 7.76], [-4.38, 4.39, 7.51], [-4.38, 4.38, 10.67], [-2.19, 6.57, 10.75], [-2.2, 6.58, 13.88], [-4.36, 4.37, 13.75], [-4.34, 4.36, 16.81], [-2.2, 6.59, 17.3], [-2.19, 10.96, 7.76], [-4.38, 8.77, 7.51], [-4.38, 8.76, 10.67], [-2.19, 10.95, 10.75], [-2.19, 10.99, 13.81], [-4.36, 8.77, 13.69], [-4.32, 8.87, 16.68], [-2.2, 11.1, 16.96], [2.19, 2.2, 7.76], [-0.0, 0.01, 7.51], [0.0, 0.01, 10.67], [2.19, 2.2, 10.75], [2.2, 2.22, 13.81], [-8.71, 8.75, 13.77], [-8.48, 8.87, 16.8], [2.33, 2.33, 16.89], [2.19, 6.58, 7.76], [-0.0, 4.39, 7.51], [0.0, 4.38, 10.67], [2.19, 6.57, 10.75], [2.14, 6.6, 13.82], [-0.04, 4.38, 13.72], [-0.18, 4.13, 16.72], [1.88, 6.39, 16.9], [2.19, 10.96, 7.76], [-0.0, 8.77, 7.51], [0.0, 8.76, 10.67], [2.19, 10.95, 10.75], [2.19, 10.94, 13.8], [-0.05, 8.78, 13.75], [-0.05, 8.82, 16.81], [2.19, 10.95, 16.83], [-6.57, 6.58, 7.76], [-0.0, 13.14, 7.51], [0.0, 13.14, 10.67], [-6.57, 6.57, 10.75], [-6.53, 6.54, 13.81], [0.01, 13.15, 13.77], [0.07, 13.17, 16.86], [-6.42, 6.63, 16.95], [6.56, 6.58, 7.76], [4.38, 4.39, 7.51], [4.38, 4.38, 10.67], [6.57, 6.57, 10.75], [-2.17, 15.34, 13.8], [4.38, 4.43, 13.76], [4.37, 4.59, 16.78], [6.7, 6.73, 16.88], [-2.19, 2.2, 7.76], [4.38, 8.77, 7.51], [4.38, 8.76, 10.67], [-2.19, 2.2, 10.75], [6.56, 10.9, 13.8], [4.36, 8.73, 13.82], [4.14, 8.6, 16.96], [6.44, 10.67, 16.91], [-3.12, 3.65, 30.89], [1.6, 4.99, 30.16], [-0.83, 5.84, 30.17], [-0.49, 2.79, 29.14], [5.19, 11.1, 28.37], [-2.67, 4.97, 28.38], [0.39, 5.41, 27.41], [-1.81, 3.22, 26.49], [0.83, 2.35, 26.49], [-2.24, 6.29, 25.58], [-0.05, 4.1, 24.65], [-0.93, 1.47, 24.65], [-3.07, 3.65, 23.71], [1.72, 4.98, 22.81], [-0.85, 5.94, 22.78], [-0.45, 2.74, 21.79], [5.28, 11.1, 21.05], [-2.55, 4.9, 21.09], [0.33, 5.51, 19.92], [-1.82, 3.38, 19.08], [0.67, 2.25, 19.06], [-6.62, 10.66, 30.89], [-1.91, 11.99, 30.16], [-4.34, 12.84, 30.17], [-3.99, 9.79, 29.14], [-7.07, 9.35, 28.37], [2.59, 3.21, 28.38], [-3.12, 12.42, 27.41], [-5.31, 10.23, 26.49], [-2.67, 9.36, 26.49], [3.01, 4.54, 25.58], [-3.55, 11.11, 24.65], [-4.43, 8.48, 24.65], [-6.6, 10.68, 23.69], [-1.77, 12.06, 22.81], [-4.43, 12.78, 22.76], [-4.0, 9.74, 21.82], [-7.05, 9.36, 21.0], [2.47, 3.22, 20.94], [-2.79, 12.22, 19.84], [-5.16, 10.13, 19.21], [-2.53, 9.22, 18.95], [3.89, 7.15, 30.89], [-0.16, 17.25, 30.16], [6.17, 9.34, 30.17], [-2.24, 15.05, 29.14], [3.44, 5.85, 28.37], [4.34, 8.47, 28.38], [7.39, 8.92, 27.41], [5.2, 6.72, 26.49], [-0.92, 14.61, 26.49], [4.76, 9.79, 25.58], [6.95, 7.6, 24.65], [-2.68, 13.73, 24.65], [3.99, 7.13, 23.74], [0.01, 17.23, 22.85], [6.13, 9.27, 22.77], [-2.24, 15.06, 21.78], [3.52, 5.87, 21.04], [4.33, 8.48, 20.93], [7.01, 9.1, 19.73], [5.14, 6.56, 19.05], [-0.93, 14.69, 19.17], [0.38, 14.16, 30.89], [-3.66, 6.74, 30.16], [-6.09, 7.59, 30.17], [3.02, 13.29, 29.14], [-0.07, 12.85, 28.37], [0.83, 15.48, 28.38], [-4.87, 7.17, 27.41], [1.7, 13.73, 26.49], [4.33, 12.86, 26.49], [-7.5, 8.04, 25.58], [-5.31, 5.85, 24.65], [2.58, 11.98, 24.65], [0.32, 14.18, 23.73], [-3.53, 6.64, 22.87], [-6.12, 7.59, 22.76], [2.94, 13.35, 21.96], [0.02, 12.83, 20.92], [0.79, 15.44, 21.08], [-4.78, 7.12, 19.76], [1.73, 13.83, 19.1], [4.19, 12.93, 19.5], [-1.37, 8.91, 30.89], [3.35, 10.24, 30.16], [0.92, 11.09, 30.17], [1.27, 8.04, 29.14], [-1.82, 7.6, 28.37], [-0.92, 10.22, 28.38], [2.14, 10.67, 27.41], [-0.06, 8.47, 26.49], [2.58, 7.61, 26.49], [-0.49, 11.54, 25.58], [1.7, 9.35, 24.65], [0.82, 6.73, 24.65], [-1.36, 8.9, 23.71], [3.49, 10.2, 22.83], [0.85, 11.09, 22.78], [1.41, 8.04, 21.97], [-1.97, 7.65, 21.02], [-1.04, 10.22, 21.07], [2.11, 10.69, 19.88], [0.11, 8.43, 19.51], [2.58, 7.6, 19.15]], "relaxed_positions_A": [[-2.19, 6.58, 7.76], [-4.38, 4.39, 7.51], [-4.38, 4.38, 10.67], [-2.19, 6.57, 10.75], [-2.2, 6.57, 13.86], [-4.36, 4.36, 13.76], [-4.33, 4.31, 16.83], [-2.21, 6.57, 17.33], [-2.19, 10.96, 7.76], [-4.38, 8.77, 7.51], [-4.38, 8.76, 10.67], [-2.19, 10.95, 10.75], [-2.19, 10.99, 13.82], [-4.36, 8.77, 13.71], [-4.3, 8.89, 16.71], [-2.19, 11.12, 16.97], [2.19, 2.2, 7.76], [-0.0, 0.01, 7.51], [0.0, 0.01, 10.67], [2.19, 2.2, 10.75], [2.21, 2.22, 13.81], [-8.71, 8.76, 13.78], [-8.44, 8.89, 16.84], [2.35, 2.39, 16.93], [2.19, 6.58, 7.76], [-0.0, 4.39, 7.51], [0.0, 4.38, 10.67], [2.19, 6.57, 10.75], [2.14, 6.59, 13.82], [-0.03, 4.37, 13.73], [-0.2, 4.13, 16.71], [1.87, 6.37, 16.91], [2.19, 10.96, 7.76], [-0.0, 8.77, 7.51], [0.0, 8.76, 10.67], [2.19, 10.95, 10.75], [2.18, 10.94, 13.81], [-0.04, 8.77, 13.77], [-0.08, 8.82, 16.84], [2.17, 10.95, 16.87], [-6.57, 6.58, 7.76], [-0.0, 13.14, 7.51], [0.0, 13.14, 10.67], [-6.57, 6.57, 10.75], [-6.53, 6.56, 13.83], [0.02, 13.16, 13.78], [0.09, 13.19, 16.86], [-6.39, 6.64, 16.98], [6.56, 6.58, 7.76], [4.38, 4.39, 7.51], [4.38, 4.38, 10.67], [6.57, 6.57, 10.75], [-2.16, 15.34, 13.81], [4.38, 4.43, 13.77], [4.41, 4.64, 16.81], [6.74, 6.78, 16.92], [-2.19, 2.2, 7.76], [4.38, 8.77, 7.51], [4.38, 8.76, 10.67], [-2.19, 2.2, 10.75], [6.56, 10.9, 13.8], [4.36, 8.73, 13.82], [4.14, 8.6, 16.93], [6.46, 10.65, 16.91], [-3.14, 3.66, 30.91], [1.58, 4.99, 30.18], [-0.85, 5.84, 30.18], [-0.5, 2.79, 29.15], [5.17, 11.11, 28.38], [-2.68, 4.97, 28.39], [0.37, 5.42, 27.42], [-1.82, 3.22, 26.51], [0.82, 2.36, 26.51], [-2.26, 6.29, 25.59], [-0.07, 4.1, 24.66], [-0.94, 1.48, 24.66], [-3.09, 3.65, 23.73], [1.78, 4.98, 22.86], [-0.82, 5.95, 22.76], [-0.49, 2.72, 21.82], [5.28, 11.13, 21.07], [-2.55, 4.9, 21.09], [0.36, 5.49, 19.92], [-1.88, 3.39, 19.08], [0.59, 2.23, 19.05], [-6.64, 10.66, 30.91], [-1.92, 12.0, 30.18], [-4.35, 12.85, 30.18], [-4.01, 9.8, 29.15], [-7.09, 9.35, 28.38], [2.57, 3.22, 28.39], [-3.13, 12.42, 27.42], [-5.33, 10.23, 26.51], [-2.69, 9.36, 26.51], [3.0, 4.54, 25.59], [-3.57, 11.11, 24.66], [-4.45, 8.48, 24.66], [-6.61, 10.69, 23.69], [-1.73, 12.04, 22.87], [-4.4, 12.75, 22.68], [-4.01, 9.73, 21.85], [-7.1, 9.37, 21.0], [2.39, 3.22, 20.93], [-2.77, 12.22, 19.9], [-5.16, 10.1, 19.25], [-2.5, 9.27, 18.98], [3.87, 7.16, 30.91], [-0.17, 17.25, 30.18], [6.16, 9.34, 30.18], [-2.25, 15.05, 29.15], [3.42, 5.85, 28.38], [4.32, 8.47, 28.39], [7.38, 8.92, 27.42], [5.18, 6.73, 26.51], [-0.94, 14.62, 26.51], [4.75, 9.8, 25.59], [6.94, 7.61, 24.66], [-2.7, 13.74, 24.66], [3.98, 7.13, 23.75], [0.04, 17.22, 22.89], [6.12, 9.26, 22.77], [-2.27, 15.06, 21.77], [3.5, 5.88, 21.02], [4.32, 8.5, 20.91], [6.95, 9.1, 19.73], [5.13, 6.57, 19.05], [-0.98, 14.63, 19.2], [0.37, 14.16, 30.91], [-3.68, 6.74, 30.18], [-6.1, 7.59, 30.18], [3.0, 13.3, 29.15], [-0.08, 12.86, 28.38], [0.82, 15.48, 28.39], [-4.88, 7.17, 27.42], [1.68, 13.73, 26.51], [4.32, 12.86, 26.51], [-7.51, 8.04, 25.59], [-5.32, 5.85, 24.66], [2.56, 11.98, 24.66], [0.28, 14.2, 23.74], [-3.51, 6.61, 22.9], [-6.09, 7.6, 22.72], [2.91, 13.37, 21.98], [0.01, 12.82, 20.95], [0.76, 15.43, 21.08], [-4.79, 7.15, 19.82], [1.71, 13.84, 19.13], [4.16, 12.93, 19.51], [-1.38, 8.91, 30.91], [3.33, 10.24, 30.18], [0.9, 11.1, 30.18], [1.25, 8.04, 29.15], [-1.83, 7.6, 28.38], [-0.93, 10.22, 28.39], [2.12, 10.67, 27.42], [-0.07, 8.48, 26.51], [2.57, 7.61, 26.51], [-0.51, 11.55, 25.59], [1.68, 9.36, 24.66], [0.81, 6.73, 24.66], [-1.36, 8.9, 23.72], [3.5, 10.18, 22.85], [0.87, 11.09, 22.78], [1.4, 8.0, 21.99], [-1.98, 7.66, 21.02], [-1.03, 10.2, 21.09], [2.11, 10.68, 19.95], [0.12, 8.42, 19.53], [2.58, 7.6, 19.15]], "largest_force_eV_per_A": 0.022}, "notes_on_the_results": {"warnings": ["YSb has few states at its Fermi level, which its faces, strain or doping can therefore move, and it's calculated without spin–orbit coupling."]}, "run_times": ["structure search with the learned potential PET-MAD and D3 (169 atoms): 296 s on 16 vCPUs (Intel Xeon).", "r²SCAN+rVV10 relaxation of a slab in our DFT code, 7 runs (64 to 169 atoms): 87 to 751 s each on 16 vCPUs (AMD EPYC).", "r²SCAN+rVV10 single point of a slab in our DFT code, 3 runs (169 atoms): 243 to 508 s each on 60 vCPUs (AMD EPYC, Intel Xeon).", "r²SCAN+rVV10 single point of a slab in our DFT code, 4 runs (64 to 105 atoms): 90 to 242 s each on 16 vCPUs (AMD EPYC)."]}